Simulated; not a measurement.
{"formula": "Mg4Pt5Cu", "space_group": "P4/mmm", "property": "electric field gradients and quadrupole couplings", "method": {"name": "r²SCAN", "program": "dft", "known_error": "These runs use's own PAW data, which differ from the ground state's."}, "notes": ["The gradients are for atoms at rest. Vzz is the tensor's principal value of largest size. A coupling is the size of eQVzz/h, for the isotope's tabulated quadrupole moment Q (Stone, IAEA, INDC(NDS)-0833, 2021). A site's number counts its element's sites in the structure's order.", "Spin–orbit coupling is left out, which can move the gradients at and beside Pt. In our tests it moved some heavy elements' by next to nothing, and Bi's in Bi₂Se₃ by over half."], "caution": "Some of these results are doubtful; see the notes after them.", "structure": {"cell": {"a": 2.953, "c": 17.234}, "sites": [["Mg", "2g", 0, 0, 0.1027], ["Mg", "2g", 0, 0, 0.3079], ["Pt", "1c", 0.5, 0.5, 0], ["Pt", "2h", 0.5, 0.5, 0.2047], ["Pt", "2h", 0.5, 0.5, 0.4086], ["Cu", "1b", 0, 0, 0.5]], "relaxed_in": "r²SCAN", "starting_structure": "a calculated one from the Alexandria database"}, "values": {"sites": {"Mg1": {"Vzz_1e21_V_per_m2": -0.76, "asymmetry": 0.0, "isotope": "25Mg", "quadrupole_coupling_size_MHz": 3.67, "highest_NQR_line_MHz": 1.1}, "Mg2": {"Vzz_1e21_V_per_m2": -0.58, "asymmetry": 0.0, "isotope": "25Mg", "quadrupole_coupling_size_MHz": 2.79, "highest_NQR_line_MHz": 0.838}, "Pt1": {"Vzz_1e21_V_per_m2": 22.9, "asymmetry": 0.0, "Vzz_axis": "along c"}, "Pt2": {"Vzz_1e21_V_per_m2": 21.9, "asymmetry": 0.0, "Vzz_axis": "along c"}, "Pt3": {"Vzz_1e21_V_per_m2": 13.3, "asymmetry": 0.0, "Vzz_axis": "along c"}, "Cu": {"Vzz_1e21_V_per_m2": -0.57, "asymmetry": 0.0, "isotope": "63Cu", "quadrupole_coupling_size_MHz": 3.01, "highest_NQR_line_MHz": 1.51}}}, "ground_state": {"method": "r²SCAN", "program": "dft", "energy_above_hull_meV_per_atom": 20, "magnetic_order": "none"}, "notes_on_the_results": {"notes": ["By Löwdin's projections in the DFT code, Pt1's d orbitals hold 9.41 electrons, and dxy + dx²−y² − (dxz + dyz)/2 − dz² is −0.07, with z along the axis of Vzz; Pt2's d orbitals hold 9.41 electrons, and dxy + dx²−y² − (dxz + dyz)/2 − dz² is −0.07, with z along the axis of Vzz; Pt3's d orbitals hold 9.33 electrons, and dxy + dx²−y² − (dxz + dyz)/2 − dz² is −0.06, with z along the axis of Vzz. These counts move charge from anions to cations, so they compare only between sites with like neighbours, and to about 0.03 electron. A positive imbalance makes Vzz more positive, but uneven p orbitals, which aren't counted, often outweigh it.", "The gradient at Pt1, Pt2 and Pt3 is what is left of large parts that cancel.", "At Mg1, Mg2 and Cu, a coarser mesh of k-points may change the gradient by up to a quarter, or by 0.04 × 10²¹ V/m² where it is small.", "We haven't compared a gradient at Pt1, Pt2 and Pt3 with measurement, so the known error doesn't cover it."]}, "run_times": {"this_property": ["r²SCAN single point with electric field gradients (10 atoms, 2,646 k-points): 39 s on 4 vCPUs (Intel Xeon).", "r²SCAN single point with electric field gradients on a coarser k-mesh as a check (10 atoms, 1,350 k-points): 45 s on 4 vCPUs (Intel Xeon).", "r²SCAN single point (10 atoms, 576 k-points): 24 s on 4 vCPUs (AMD EPYC).", "Together these used 7.2 vCPU-minutes."]}}